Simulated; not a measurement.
{"formula": "Ni10SnP3", "space_group": "P-3m1", "property": "plasma frequency and Fermi velocity", "method": {"name": "r²SCAN", "program": "The DFT code and BoltzTraP2 26.3.1", "known_error": "In our tests on 28 metals, its plasma frequencies missed the measured ones by 13% in the median and were mostly too high, most of all in the magnets Fe and FeSn, at 1.7 and 2.6 times the measured."}, "notes": ["BoltzTraP2 interpolated the bands from 885 irreducible k-points. The sums over the Fermi surface are at 300 K, without spin–orbit coupling. The plasma frequency is Drude's, unscreened. All electrons are taken to have one mean free path λ, which isn't calculated. Correlations that make electrons heavier are left out."], "structure": {"cell": {"a": 7.604, "c": 9.535}, "sites": [["Ni", "2c", 0, 0, 0.1195], ["Ni", "2d", "1/3", "2/3", 0.116], ["Ni", "2d", "1/3", "2/3", 0.5962], ["Ni", "6g", 0.3385, 0, 0], ["Ni", "6i", 0.1373, 0.8627, 0.6989], ["Ni", "6i", 0.1887, 0.8113, 0.4276], ["Ni", "6i", 0.4909, 0.5091, 0.2595], ["Sn", "1b", 0, 0, 0.5], ["Sn", "2d", "1/3", "2/3", 0.8609], ["P", "3f", 0.5, 0, 0.5], ["P", "6i", 0.1643, 0.8357, 0.1908]], "relaxed_in": "r²SCAN", "starting_structure": "a measured one from the Crystallography Open Database"}, "values": {"plasma_frequency_eV": 1.29, "rms_fermi_velocity_1e5_m_per_s": 1.5, "resistivity_times_mean_free_path_1e-16_ohm_m2": 49.9, "lowest_plasma_frequency_eV": 1.13, "highest_plasma_frequency_eV": 1.56, "resistivity_times_mean_free_path_along_best_axis_1e-16_ohm_m2": 37.5, "resistivity_times_mean_free_path_along_worst_axis_1e-16_ohm_m2": 59.8}, "ground_state": {"method": "r²SCAN", "program": "dft", "energy_above_hull_meV_per_atom": 0, "magnetic_order": "none"}, "notes_on_the_results": {"notes": ["The plasma frequency is 1.13 eV in the ab plane and 1.56 along c, with a root mean square of 1.29. On their own k-mesh, these sums have 0.32 states per eV and atom at the Fermi level.", "The resistivity times λ is 59.8 × 10⁻¹⁶ Ω m² in the ab plane and 37.5 along c, with a harmonic mean of 49.9."]}, "run_times": {"this_property": ["r²SCAN single point with band energies, 16 runs (42 atoms, 100 k-points): from 26 s (bands at 24 k-points) to 2.4 min (bands at 295 k-points) on 16 vCPUs (AMD EPYC), summing to 25 min.", "BoltzTraP2, band interpolation and Boltzmann transport, 5 runs (42 atoms): from 2 s (14 bands, 131 irreducible k-points) to 8 s (14 bands, 885 irreducible k-points) on 4 vCPUs (AMD EPYC), summing to 20 s.", "Together these used 6.6 vCPU-hours."]}}